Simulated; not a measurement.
{"formula": "Pd8CuZn2", "space_group": "C2/m", "property": "relaxed structure and formation energy", "method": {"name": "r²SCAN", "program": "dft", "known_error": "On alloys and other crystals with few anions or none in our tests, it missed measured formation enthalpies by 0.05 eV per atom and volumes by 1.5% on average. Its competing phases and elements may have used any of our builds. Put on one zero, their energies agreed within 0.13 meV per atom in nine of ten, but about one magnetic run in fifty ended in another state."}, "notes": ["A learned potential took the relaxation's first steps, and DFT finished it. No distortion of lower symmetry was looked for, except any that an order of spins or orbitals brings, so the crystal may be unstable against one.", "The hull is built from a list of measured and predicted phases of these elements, in the same method. Most of those were relaxed by a learned potential and then loosely by DFT, which in a few left the potential's cell as it was.", "In our tests the cohesive energies of 22 transition metals missed by 0.4 eV per atom on average, and a compound carries its elements' errors in proportion.", "The states at the Fermi level are averaged over about 0.1 eV.", "A label such as Pd1 counts that element's sites, in the structure's order.", "The formation energy is relative to fcc Pd (ferromagnetic in r²SCAN, unlike the real metal; the moments lower that metal by about 10 meV per Pd atom), fcc Cu and hcp Zn.", "Our list of phases has no other structure of this formula, so none was compared."], "values": {"formation_energy_eV_per_atom": -0.268, "energy_above_hull_meV_per_atom": 22, "cohesive_energy_eV_per_atom": 3.87, "band_gap_eV": 0.0, "states_at_fermi_level_per_eV_per_atom": 0.73, "unenhanced_sommerfeld_coefficient_mJ_per_K2_per_mol_of_atoms": 1.72, "density_g_per_cm3": 11.01, "volume_Å3_per_atom": 14.34, "magnetic_order": "none", "dimensions_of_bonding": 3, "is_polar": false, "nearest_neighbours_Å": {"Pd–Zn": 2.6, "Pd–Cu": 2.62}, "neighbours": {"Pd1": "3 Zn (2 at 2.64 and 1 at 2.69 Å), 8 Pd at 2.72 to 2.87 Å and 1 Cu at 2.72 Å [cuboctahedron]", "Pd2": "3 Zn (1 at 2.60 and 2 at 2.78 Å), 1 Cu at 2.62 Å and 8 Pd at 2.69 to 2.76 Å [cuboctahedron]", "Pd3": "3 Zn at 2.65 Å, 7 Pd at 2.72 to 2.77 Å and 2 Cu at 2.78 Å [cuboctahedron]", "Pd4": "1 Zn at 2.65 Å, 9 Pd at 2.69 to 2.84 Å and 2 Cu at 2.76 Å [cuboctahedron]", "Cu": "12 Pd at 2.62 to 2.78 Å [cuboctahedron]", "Zn": "10 Pd at 2.60 to 2.78 Å and 2 Zn at 2.92 Å [cuboctahedron]"}, "shortest_distances_of_other_pairs_Å": {"Cu–Zn": 3.71, "Cu–Cu": 3.95}, "lowest_mixture_of_other_formulas": [{"formula": "Pd8Zn", "space_group": "I4/mmm", "share_of_atoms": 0.477, "formation_energy_eV_per_atom": -0.166, "structure_is_from": "OQMD"}, {"formula": "Pd3Cu2Zn", "space_group": "P-3m1", "share_of_atoms": 0.273, "formation_energy_eV_per_atom": -0.336, "structure_is_by_analogy": true}, {"formula": "Pd2Zn", "space_group": "Pnma", "share_of_atoms": 0.25, "formation_energy_eV_per_atom": -0.48, "structure_is_from": "the Materials Project"}], "energy_above_that_mixture_meV_per_atom": 22}, "structure": {"cell": {"a": 13.586, "b": 3.955, "c": 6.175, "beta": 107.99}, "sites": [["Pd", "4i", 0.0978, 0, 0.4568], ["Pd", "4i", 0.1784, 0, 0.9181], ["Pd", "4i", 0.3566, 0, 0.8021], ["Pd", "4i", 0.4556, 0, 0.268], ["Cu", "2a", 0, 0, 0], ["Zn", "4i", 0.2762, 0, 0.353]], "relaxed_in": "r²SCAN", "before_relaxation": {"source": "a guess, made by putting other elements into a known structure and scaling its cell", "space_group": "C2/m", "cell": {"a": 13.901, "b": 3.961, "c": 6.284, "beta": 107.8}, "sites": [["Pd", "4i", 0.0994, 0, 0.4652], ["Pd", "4i", 0.1821, 0, 0.9167], ["Pd", "4i", 0.3544, 0, 0.7958], ["Pd", "4i", 0.4536, 0, 0.2738], ["Cu", "2a", 0, 0, 0], ["Zn", "4i", 0.2755, 0, 0.3523]]}}, "notes_on_the_results": {"notes": ["No lower state came from starting with parallel or opposed spins."]}, "run_times": {"relaxation_and_ground_state": ["The learned potential PET-MAD, first guess at the structure, which DFT may not use (11 atoms): 15 s on 4 vCPUs (AMD EPYC).", "r²SCAN single point, 2 runs (11 atoms): 20 s (225 k-points, light settings) and 25 s (72 k-points, spin-polarised) on 4 vCPUs (Intel Xeon).", "r²SCAN single point, 12 runs (11 atoms): from 6 s (225 k-points, spin-polarised, light settings) to 25 s (600 k-points) on 16 vCPUs, summing to 2.4 min.", "r²SCAN relaxation (11 atoms, 240 k-points, 6 steps): 9 s on 16 vCPUs (AMD EPYC).", "r²SCAN single point with band energies (11 atoms, 336 k-points, bands at 404 k-points): 22 s on 16 vCPUs (Intel Xeon).", "Together these used 51 vCPU-minutes."]}}